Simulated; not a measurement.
{"formula": "UMoO5", "space_group": "Pcca", "property": "band gap", "method": {"name": "HSE06, without phonons or spin–orbit coupling", "program": "dft", "known_error": "We have no test on such magnets, and in our tests on four magnetic dioxides of actinides HSE06 missed the measured gap by 0.3 eV on average."}, "notes": ["Whether the gap is direct is judged in the zone of the magnetic cell, which is twice as large as the crystal's primitive cell and folds its bands.", "Spin–orbit coupling, which is left out, splits a partly filled f shell, and may change this gap markedly.", "An atomic sphere holds only a third to three quarters of a 4d or 5d ion's spin.", "The remaining notes are on the crystal's structure and ground state.", "The ground state's moments on uranium are the spins alone, without the orbital moments that spin–orbit coupling brings. The real moments on uranium, and their order, may be quite different, or they may vanish.", "The gap in r²SCAN+U may be too narrow, but a U on Mo or W can also open a gap in a crystal that is really a metal.", "r²SCAN+U can choose the wrong magnetic order, or give one to a crystal that really has none."], "caution": "Some of these results are doubtful; see the notes after them.", "structure": {"cell": {"a": 7.376, "b": 4.138, "c": 12.831}, "sites": [["U", "4d", 0.25, 0, 0.0216], ["Mo", "4c", 0, 0.1086, 0.25], ["O", "4c", 0, 0.518, 0.25], ["O", "4d", 0.25, 0, 0.2089], ["O", "4e", 0.25, 0.5, 0.0246], ["O", "8f", 0.0418, 0.011, 0.4005]], "relaxed_in": "r²SCAN+U (U = 1 eV on uranium and 2.7 eV on Mo)", "starting_structure": "a measured one from the Crystallography Open Database"}, "values": {"band_gap_eV": 2.03, "gap_type": "indirect", "least_direct_gap_eV": 2.15, "band_gap_with_spin_orbit_eV": null, "sizes_of_the_largest_moments_within_atomic_spheres_μB": {"U": 0.88, "Mo": 0.38}}, "ground_state": {"method": "r²SCAN+U", "program": "dft", "energy_above_hull_meV_per_atom": 0, "band_gap_eV": 1.58, "band_gap_with_spin_orbit_eV": 1.45, "magnetic_order": "antiferromagnetic"}, "notes_on_the_results": {"notes": ["HSE06 can hold up moments and open a false gap in a compound of a 4d or 5d metal that is really a metal, as many ruthenates and molybdates are.", "HSE06 with spin–orbit coupling isn't set up here for magnets. The change that the coupling makes in r²SCAN+U would leave a gap of 1.90 eV, but what it does to this partly filled shell there needn't hold in HSE06.", "The remaining notes are on the crystal's structure and ground state.", "In rougher runs, whose k-points may differ, another magnetic order has nearly the lowest one's energy, and a gap in r²SCAN+U that is about 0.5 eV narrower.", "The ground state's band edges weren't searched for again with spin–orbit coupling, so its gap with that may be too wide."]}, "run_times": {"this_property": ["HSE06 single point with band energies, 2 runs (56 atoms, 12 k-points, bands at 7 k-points, spin-polarised): 25 to 28 min each on 32 vCPUs (AMD EPYC).", "PBEsol+U single point, 2 runs (56 atoms, 4 k-points, spin-polarised): 64 s to 1.8 min each on 4 vCPUs (AMD EPYC).", "PBEsol+U search for the lowest filling of the orbitals (56 atoms, 4 k-points, spin-polarised, light settings): 3.4 min on 16 vCPUs (AMD EPYC).", "Together these used 29 vCPU-hours."]}}